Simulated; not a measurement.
{"material": "amorphous Nd₀.₆Ta₀.₄O₁.₁₆N₀.₅ on GaN", "family": "amorphous insulators on GaN and silicon carbide", "design": {"channel": "GaN", "host": "Nd", "guest": "Ta", "share": 0.4, "nitrogen": 0.3}, "what": "one periodic stack of amorphous Nd₀.₆Ta₀.₄O₁.₁₆N₀.₅ and GaN(0001), with two interfaces", "formula": "Ga120Nd24Ta16H18N142O52", "method": "Quenched from the melt with the learned potential PET-MAD, and partly relaxed in r²SCAN (our DFT code) with the channel's inner planes held. The barriers use this stack's line-up, HSE06 edges for the channel, and dielectric-dependent PBE0 edges for the vibrating glass. The channel is two mirrored halves, whose backs are capped with hydrogen and face each other across a gap.", "check_against_measurements": {"summary": "Barriers for holes were compared with 18 photoemission values from three groups, mostly of simple oxides on GaN. A change of insulator within one group's values was 0.63 eV off, against 1.03 eV for predicting no change, but among the metal oxides alone it was hardly better than predicting no change. Barriers for electrons failed the same check (1.6 eV off, no better than no change), and oxynitrides, the interface's own dipole and the other properties are unchecked.", "properties": {"barrier for holes": {"bar": "missed, with an error in a change of 0.63 eV, where 0.5 was allowed and predicting no change gives 1.03", "least_change_taken_as_resolved": "0.65 eV"}}, "failed": {"barrier for electrons": "an error in a change of 1.63 eV, against a bar of 0.50 and 1.60 for predicting no change"}}, "known_limit": "Against 12 measured cases on GaN and SiC, ten of this method's conduction edges were within about 0.8 eV, as often high as low. MgO's was about 3 eV too low, and that of an oxide of Al and Ti 1.5 eV too high. So a change in the barrier for electrons between insulators was no better than predicting none. Where our DFT code holds a lanthanide's 4f shell in the core, it uses pslibrary's PAW files with an added f projector. That projector was set by agreement with VASP, so a repeat in VASP isn't wholly independent.", "caveats": ["The learned potential treated Nd as La. DFT has Nd with its 4f shell in the core, so the edges leave out any 4f levels.", "By our own rule, a cell is partly crystallised if its cations' strongest Bragg peak is over half a perfect crystal's. Glassy ones have 0.15 to 0.4 of it, and some lie between.", "The hybrid's gaps of these glasses can miss those of real films by about 2 eV either way. Silica's is 9.9 eV against a measured 8.9 (Afanas'ev and Stesmans, 2000), and MgO's barriers on GaN are 2.3 eV for holes and 0.1 for electrons, against a measured 1.2 and 2.8 (Supardan and colleagues, 2019)."], "quench_ps": 13.8, "partly_crystallised": false, "strongest_bragg_peak_of_the_cations": 0.28, "barriers_ev": {"electrons": 1.372, "holes": -0.344}, "r2scan_gap_at_one_k_point_ev": 1.712, "largest_force_left_ev_angstrom": 0.128, "structure_from_learned_potential": {"lattice_angstrom": [[9.567, 5.524, 0.0], [-9.567, 5.524, 0.0], [0.0, 0.0, 48.338]], "sites_fractional": [["Ga", 0.0042, 0.5096, 0.5801], ["Ga", 0.1702, 0.8379, 0.5809], ["Ga", 0.9946, 0.9993, 0.5814], ["Ga", 0.164, 0.3416, 0.5769], ["Ga", 0.3314, 0.6693, 0.5813], ["Ga", 0.3325, 0.1742, 0.5788], ["Ga", 0.4981, 0.5029, 0.58], ["Ga", 0.6687, 0.8377, 0.5826], ["Ga", 0.5062, 0.002, 0.5785], ["Ga", 0.6669, 0.3362, 0.583], ["Ga", 0.8329, 0.6672, 0.574], ["Ga", 0.8369, 0.173, 0.5813], ["N", 0.1711, 0.6748, 0.5662], ["N", 0.3368, 0.0066, 0.5682], ["N", 0.1619, 0.1675, 0.5671], ["N", 0.3334, 0.5053, 0.5662], ["N", 0.5012, 0.8323, 0.5671], ["N", 0.502, 0.3375, 0.5676], ["N", 0.6683, 0.6717, 0.5671], ["N", 0.8323, 0.0024, 0.5675], ["N", 0.6697, 0.1732, 0.5674], ["N", 0.8316, 0.5003, 0.567], ["N", 0.0017, 0.836, 0.5679], ["N", 0.9965, 0.3399, 0.5662], ["Ga", 0.1679, 0.6675, 0.5264], ["Ga", 0.3341, 0.0007, 0.5268], ["Ga", 0.1657, 0.1664, 0.5264], ["Ga", 0.3336, 0.5015, 0.5262], ["Ga", 0.5, 0.8323, 0.5268], ["Ga", 0.5012, 0.3341, 0.5269], ["Ga", 0.6655, 0.6678, 0.5261], ["Ga", 0.8327, 0.0002, 0.5271], ["Ga", 0.6678, 0.1682, 0.527], ["Ga", 0.8328, 0.4979, 0.5261], ["Ga", 0.0019, 0.8352, 0.5262], ["Ga", 0.9985, 0.3336, 0.5262], ["N", 0.0, 0.5, 0.5135], ["N", 0.1667, 0.8333, 0.5135], ["N", 0.0, 0.0, 0.5135], ["N", 0.1667, 0.3333, 0.5135], ["N", 0.3333, 0.6667, 0.5135], ["N", 0.3333, 0.1667, 0.5135], ["N", 0.5, 0.5, 0.5135], ["N", 0.6667, 0.8333, 0.5135], ["N", 0.5, 0.0, 0.5135], ["N", 0.6667, 0.3333, 0.5135], ["N", 0.8333, 0.6667, 0.5135], ["N", 0.8333, 0.1667, 0.5135], ["Ga", 0.0, 0.5, 0.473], ["Ga", 0.1667, 0.8333, 0.473], ["Ga", 0.0, 0.0, 0.473], ["Ga", 0.1667, 0.3333, 0.473], ["Ga", 0.3333, 0.6667, 0.473], ["Ga", 0.3333, 0.1667, 0.473], ["Ga", 0.5, 0.5, 0.473], ["Ga", 0.6667, 0.8333, 0.473], ["Ga", 0.5, 0.0, 0.473], ["Ga", 0.6667, 0.3333, 0.473], ["Ga", 0.8333, 0.6667, 0.473], ["Ga", 0.8333, 0.1667, 0.473], ["N", 0.1667, 0.6667, 0.4597], ["N", 0.3333, 1.0, 0.4597], ["N", 0.1667, 0.1667, 0.4597], ["N", 0.3333, 0.5, 0.4597], ["N", 0.5, 0.8333, 0.4597], ["N", 0.5, 0.3333, 0.4597], ["N", 0.6667, 0.6667, 0.4597], ["N", 0.8333, 1.0, 0.4597], ["N", 0.6667, 0.1667, 0.4597], ["N", 0.8333, 0.5, 0.4597], ["N", 0.0, 0.8333, 0.4597], ["N", 1.0, 0.3333, 0.4597], ["Ga", 0.1667, 0.6667, 0.4193], ["Ga", 0.3333, 1.0, 0.4193], ["Ga", 0.1667, 0.1667, 0.4193], ["Ga", 0.3333, 0.5, 0.4193], ["Ga", 0.5, 0.8333, 0.4193], ["Ga", 0.5, 0.3333, 0.4193], ["Ga", 0.6667, 0.6667, 0.4193], ["Ga", 0.8333, 1.0, 0.4193], ["Ga", 0.6667, 0.1667, 0.4193], ["Ga", 0.8333, 0.5, 0.4193], ["Ga", 0.0, 0.8333, 0.4193], ["Ga", 1.0, 0.3333, 0.4193], ["N", 0.0, 0.5, 0.406], ["N", 0.1667, 0.8333, 0.406], ["N", 0.0, 0.0, 0.406], ["N", 0.1667, 0.3333, 0.406], ["N", 0.3333, 0.6667, 0.406], ["N", 0.3333, 0.1667, 0.406], ["N", 0.5, 0.5, 0.406], ["N", 0.6667, 0.8333, 0.406], ["N", 0.5, 0.0, 0.406], ["N", 0.6667, 0.3333, 0.406], ["N", 0.8333, 0.6667, 0.406], ["N", 0.8333, 0.1667, 0.406], ["Ga", 0.0, 0.5, 0.3655], ["Ga", 0.1667, 0.8333, 0.3655], ["Ga", 0.0, 0.0, 0.3655], ["Ga", 0.1667, 0.3333, 0.3655], ["Ga", 0.3333, 0.6667, 0.3655], ["Ga", 0.3333, 0.1667, 0.3655], ["Ga", 0.5, 0.5, 0.3655], ["Ga", 0.6667, 0.8333, 0.3655], ["Ga", 0.5, 0.0, 0.3655], ["Ga", 0.6667, 0.3333, 0.3655], ["Ga", 0.8333, 0.6667, 0.3655], ["Ga", 0.8333, 0.1667, 0.3655], ["N", 0.1667, 0.6667, 0.3523], ["N", 0.3333, 1.0, 0.3523], ["N", 0.1667, 0.1667, 0.3523], ["N", 0.3333, 0.5, 0.3523], ["N", 0.5, 0.8333, 0.3523], ["N", 0.5, 0.3333, 0.3523], ["N", 0.6667, 0.6667, 0.3523], ["N", 0.8333, 1.0, 0.3523], ["N", 0.6667, 0.1667, 0.3523], ["N", 0.8333, 0.5, 0.3523], ["N", 0.0, 0.8333, 0.3523], ["N", 1.0, 0.3333, 0.3523], ["H", 0.3333, 1.0, 0.3312], ["H", 0.1667, 0.1667, 0.3312], ["H", 0.3333, 0.5, 0.3312], ["H", 0.5, 0.8333, 0.3312], ["H", 0.6667, 0.6667, 0.3312], ["H", 0.6667, 0.1667, 0.3312], ["H", 0.8333, 0.5, 0.3312], ["H", 0.0, 0.8333, 0.3312], ["H", 1.0, 0.3333, 0.3312], ["Ga", 0.0016, 0.4967, 0.0008], ["Ga", 0.1677, 0.8307, 0.0085], ["Ga", 0.9979, 0.003, 0.9988], ["Ga", 0.174, 0.3314, 0.9992], ["Ga", 0.3376, 0.6666, 0.9992], ["Ga", 0.3215, 0.1511, 0.9994], ["Ga", 0.4998, 0.4985, 0.0003], ["Ga", 0.6657, 0.8349, 0.9991], ["Ga", 0.5033, 0.0, 0.0001], ["Ga", 0.6623, 0.3305, 0.0017], ["Ga", 0.8337, 0.6647, 0.0029], ["Ga", 0.8325, 0.1663, 0.0001], ["N", 0.1687, 0.6634, 0.0137], ["N", 0.3365, 0.9959, 0.0143], ["N", 0.1644, 0.1631, 0.0137], ["N", 0.335, 0.5014, 0.0134], ["N", 0.4997, 0.8334, 0.0133], ["N", 0.4915, 0.3246, 0.0126], ["N", 0.6674, 0.6682, 0.0132], ["N", 0.8306, 0.9993, 0.0133], ["N", 0.6666, 0.1663, 0.0137], ["N", 0.8331, 0.4963, 0.0142], ["N", 0.0018, 0.8355, 0.0135], ["N", 0.0036, 0.3303, 0.0125], ["Ga", 0.1674, 0.6642, 0.0548], ["Ga", 0.3363, 0.0022, 0.055], ["Ga", 0.1664, 0.1665, 0.0537], ["Ga", 0.3334, 0.5, 0.0536], ["Ga", 0.5002, 0.8333, 0.0536], ["Ga", 0.4985, 0.3323, 0.0535], ["Ga", 0.6658, 0.6672, 0.0538], ["Ga", 0.8326, 0.9997, 0.0535], ["Ga", 0.6672, 0.1666, 0.054], ["Ga", 0.8333, 0.499, 0.0544], ["Ga", 0.9986, 0.8345, 0.0548], ["Ga", 0.0007, 0.332, 0.0534], ["N", 0.0, 0.5, 0.067], ["N", 0.1667, 0.8333, 0.067], ["N", 0.0, 0.0, 0.067], ["N", 0.1667, 0.3333, 0.067], ["N", 0.3333, 0.6667, 0.067], ["N", 0.3333, 0.1667, 0.067], ["N", 0.5, 0.5, 0.067], ["N", 0.6667, 0.8333, 0.067], ["N", 0.5, 0.0, 0.067], ["N", 0.6667, 0.3333, 0.067], ["N", 0.8333, 0.6667, 0.067], ["N", 0.8333, 0.1667, 0.067], ["Ga", 0.0, 0.5, 0.1075], ["Ga", 0.1667, 0.8333, 0.1075], ["Ga", 0.0, 0.0, 0.1075], ["Ga", 0.1667, 0.3333, 0.1075], ["Ga", 0.3333, 0.6667, 0.1075], ["Ga", 0.3333, 0.1667, 0.1075], ["Ga", 0.5, 0.5, 0.1075], ["Ga", 0.6667, 0.8333, 0.1075], ["Ga", 0.5, 0.0, 0.1075], ["Ga", 0.6667, 0.3333, 0.1075], ["Ga", 0.8333, 0.6667, 0.1075], ["Ga", 0.8333, 0.1667, 0.1075], ["N", 0.1667, 0.6667, 0.1207], ["N", 0.3333, 1.0, 0.1207], ["N", 0.1667, 0.1667, 0.1207], ["N", 0.3333, 0.5, 0.1207], ["N", 0.5, 0.8333, 0.1207], ["N", 0.5, 0.3333, 0.1207], ["N", 0.6667, 0.6667, 0.1207], ["N", 0.8333, 1.0, 0.1207], ["N", 0.6667, 0.1667, 0.1207], ["N", 0.8333, 0.5, 0.1207], ["N", 0.0, 0.8333, 0.1207], ["N", 1.0, 0.3333, 0.1207], ["Ga", 0.1667, 0.6667, 0.1612], ["Ga", 0.3333, 1.0, 0.1612], ["Ga", 0.1667, 0.1667, 0.1612], ["Ga", 0.3333, 0.5, 0.1612], ["Ga", 0.5, 0.8333, 0.1612], ["Ga", 0.5, 0.3333, 0.1612], ["Ga", 0.6667, 0.6667, 0.1612], ["Ga", 0.8333, 1.0, 0.1612], ["Ga", 0.6667, 0.1667, 0.1612], ["Ga", 0.8333, 0.5, 0.1612], ["Ga", 0.0, 0.8333, 0.1612], ["Ga", 1.0, 0.3333, 0.1612], ["N", 0.0, 0.5, 0.1744], ["N", 0.1667, 0.8333, 0.1744], ["N", 0.0, 0.0, 0.1744], ["N", 0.1667, 0.3333, 0.1744], ["N", 0.3333, 0.6667, 0.1744], ["N", 0.3333, 0.1667, 0.1744], ["N", 0.5, 0.5, 0.1744], ["N", 0.6667, 0.8333, 0.1744], ["N", 0.5, 0.0, 0.1744], ["N", 0.6667, 0.3333, 0.1744], ["N", 0.8333, 0.6667, 0.1744], ["N", 0.8333, 0.1667, 0.1744], ["Ga", 0.0, 0.5, 0.2149], ["Ga", 0.1667, 0.8333, 0.2149], ["Ga", 0.0, 0.0, 0.2149], ["Ga", 0.1667, 0.3333, 0.2149], ["Ga", 0.3333, 0.6667, 0.2149], ["Ga", 0.3333, 0.1667, 0.2149], ["Ga", 0.5, 0.5, 0.2149], ["Ga", 0.6667, 0.8333, 0.2149], ["Ga", 0.5, 0.0, 0.2149], ["Ga", 0.6667, 0.3333, 0.2149], ["Ga", 0.8333, 0.6667, 0.2149], ["Ga", 0.8333, 0.1667, 0.2149], ["N", 0.1667, 0.6667, 0.2282], ["N", 0.3333, 1.0, 0.2282], ["N", 0.1667, 0.1667, 0.2282], ["N", 0.3333, 0.5, 0.2282], ["N", 0.5, 0.8333, 0.2282], ["N", 0.5, 0.3333, 0.2282], ["N", 0.6667, 0.6667, 0.2282], ["N", 0.8333, 1.0, 0.2282], ["N", 0.6667, 0.1667, 0.2282], ["N", 0.8333, 0.5, 0.2282], ["N", 0.0, 0.8333, 0.2282], ["N", 1.0, 0.3333, 0.2282], ["H", 0.3333, 1.0, 0.2493], ["H", 0.1667, 0.1667, 0.2493], ["H", 0.3333, 0.5, 0.2493], ["H", 0.5, 0.8333, 0.2493], ["H", 0.6667, 0.6667, 0.2493], ["H", 0.6667, 0.1667, 0.2493], ["H", 0.8333, 0.5, 0.2493], ["H", 0.0, 0.8333, 0.2493], ["H", 1.0, 0.3333, 0.2493], ["N", 0.2916, 0.8666, 0.6741], ["N", 0.5089, 0.7172, 0.9077], ["Nd", 0.7103, 0.8674, 0.8728], ["O", 0.1016, 0.8967, 0.8872], ["O", 0.8292, 0.2376, 0.7233], ["Nd", 0.0285, 0.4686, 0.8231], ["O", 0.2838, 0.0917, 0.9629], ["Nd", 0.4352, 0.2312, 0.7704], ["O", 0.6395, 0.7245, 0.7294], ["N", 0.0105, 0.2045, 0.9148], ["N", 0.2959, 0.7357, 0.8249], ["O", 0.6556, 0.2887, 0.7541], ["O", 0.3756, 0.0854, 0.7304], ["O", 0.7742, 0.9693, 0.6714], ["Nd", 0.8766, 0.3791, 0.6489], ["O", 0.5169, 0.4965, 0.9629], ["O", 0.4824, 0.6045, 0.6726], ["O", 0.3147, 0.1913, 0.6183], ["N", 0.6671, 0.8399, 0.6233], ["O", 0.8648, 0.3225, 0.854], ["Nd", 0.6711, 0.1747, 0.8251], ["O", 0.6717, 0.3347, 0.9628], ["Ta", 0.8507, 0.4929, 0.9463], ["N", 0.037, 0.4613, 0.7651], ["N", 0.01, 0.5076, 0.9617], ["O", 0.0663, 0.5891, 0.6707], ["Nd", 0.6754, 0.668, 0.9341], ["N", 0.6731, 0.0161, 0.9155], ["Nd", 0.5104, 0.7446, 0.8049], ["Nd", 0.6079, 0.2147, 0.7074], ["N", 0.977, 0.0008, 0.9608], ["Ta", 0.4223, 0.1462, 0.8768], ["O", 0.2358, 0.4714, 0.8821], ["O", 0.5202, 0.0139, 0.9613], ["N", 0.3277, 0.6744, 0.6224], ["Nd", 0.7784, 0.0061, 0.7258], ["O", 0.5553, 0.4937, 0.7719], ["Ta", 0.1736, 0.6917, 0.6389], ["O", 0.9063, 0.6213, 0.9164], ["O", 0.9434, 0.9751, 0.8535], ["O", 0.8535, 0.8909, 0.913], ["Nd", 0.0922, 0.2181, 0.8698], ["Nd", 0.4654, 0.4732, 0.8696], ["O", 0.7606, 0.437, 0.6839], ["O", 0.7996, 0.3391, 0.919], ["Ta", 0.4798, 0.8228, 0.935], ["Ta", 0.1492, 0.1886, 0.6315], ["N", 0.8003, 0.6899, 0.6554], ["Nd", 0.3167, 0.7148, 0.8735], ["Nd", 0.9443, 0.6816, 0.6946], ["O", 0.1512, 0.2228, 0.6682], ["N", 0.3362, 0.5903, 0.7711], ["Nd", 0.5925, 0.4497, 0.6547], ["Ta", 0.8697, 0.8805, 0.6523], ["Nd", 0.4006, 0.0616, 0.6443], ["Ta", 0.3266, 0.8819, 0.7123], ["O", 0.8485, 0.6561, 0.9649], ["Ta", 0.8767, 0.0514, 0.9353], ["Ta", 0.2058, 0.6418, 0.7604], ["Nd", 0.142, 0.2941, 0.7681], ["Nd", 0.403, 0.5689, 0.7191], ["Nd", 0.147, 0.4433, 0.9318], ["O", 0.6916, 0.9679, 0.8301], ["Ta", 0.6912, 0.0269, 0.6393], ["N", 0.0247, 0.5558, 0.6174], ["O", 0.9995, 0.9225, 0.681], ["O", 0.5303, 0.997, 0.6166], ["O", 0.5843, 0.4695, 0.906], ["O", 0.2239, 0.8136, 0.7766], ["O", 0.6734, 0.3498, 0.6212], ["N", 0.8277, 0.1447, 0.776], ["O", 0.0045, 0.0571, 0.7391], ["O", 0.8122, 0.1618, 0.9611], ["Nd", 0.063, 0.8806, 0.9335], ["N", 0.094, 0.8731, 0.821], ["O", 0.5067, 0.6812, 0.8485], ["O", 0.3616, 0.9749, 0.8554], ["O", 0.3484, 0.6814, 0.961], ["O", 0.5279, 0.9628, 0.7167], ["O", 0.3331, 0.8279, 0.9157], ["O", 0.7943, 0.6933, 0.8631], ["O", 0.0775, 0.2805, 0.8206], ["O", 0.4341, 0.229, 0.678], ["O", 0.1472, 0.3376, 0.6151], ["O", 0.2164, 0.343, 0.962], ["Ta", 0.9937, 0.8078, 0.8563], ["O", 0.1928, 0.8556, 0.6195], ["Nd", 0.7903, 0.4627, 0.8772], ["Ta", 0.2811, 0.8949, 0.8167], ["N", 0.837, 0.1699, 0.6206], ["O", 0.871, 0.6677, 0.7447], ["O", 0.1393, 0.8637, 0.7227], ["O", 0.2965, 0.3327, 0.7327], ["N", 0.561, 0.2885, 0.8556], ["Nd", 0.0587, 0.8931, 0.7647], ["Nd", 0.3953, 0.2919, 0.9381], ["Nd", 0.9062, 0.0257, 0.8078], ["O", 0.6446, 0.1318, 0.6642], ["O", 0.0113, 0.6396, 0.8573], ["O", 0.1978, 0.1278, 0.7824], ["N", 0.4987, 0.5286, 0.6178], ["N", 0.3096, 0.2262, 0.8846], ["N", 0.7653, 0.8026, 0.7844], ["Nd", 0.2007, 0.1172, 0.7055], ["O", 0.6441, 0.8351, 0.9609], ["Ta", 0.6567, 0.1518, 0.9353], ["O", 0.4429, 0.0576, 0.8013], ["Ta", 0.8375, 0.3076, 0.7619], ["Ta", 0.4913, 0.67, 0.6363], ["Ta", 0.7065, 0.6584, 0.7583], ["N", 0.2641, 0.6856, 0.7228], ["N", 0.9998, 0.0026, 0.6214], ["O", 0.5064, 0.1609, 0.913], ["O", 0.8142, 0.3707, 0.8004]]}, "structure_after_r2scan": {"lattice_angstrom": [[9.567, 5.524, 0.0], [-9.567, 5.524, 0.0], [0.0, 0.0, 48.338]], "sites_fractional": [["Ga", 0.0039, 0.5076, 0.5808], ["Ga", 0.1704, 0.8361, 0.5812], ["Ga", 0.9934, 0.9975, 0.5816], ["Ga", 0.1643, 0.3396, 0.5775], ["Ga", 0.3314, 0.6677, 0.5828], ["Ga", 0.332, 0.1716, 0.5793], ["Ga", 0.4975, 0.5027, 0.5808], ["Ga", 0.667, 0.8369, 0.5834], ["Ga", 0.5058, 0.0015, 0.5787], ["Ga", 0.666, 0.3364, 0.5834], ["Ga", 0.8329, 0.6664, 0.5753], ["Ga", 0.8367, 0.1728, 0.5821], ["N", 0.1716, 0.6732, 0.5666], ["N", 0.3363, 0.005, 0.568], ["N", 0.1622, 0.166, 0.567], ["N", 0.3329, 0.5046, 0.5666], ["N", 0.4999, 0.831, 0.5675], ["N", 0.5006, 0.3368, 0.5678], ["N", 0.6683, 0.6715, 0.5676], ["N", 0.831, 0.0017, 0.5678], ["N", 0.6696, 0.1734, 0.5675], ["N", 0.8315, 0.4997, 0.5672], ["N", 0.0019, 0.8347, 0.568], ["N", 0.9972, 0.3384, 0.5665], ["Ga", 0.1683, 0.6675, 0.5269], ["Ga", 0.334, 0.0005, 0.5271], ["Ga", 0.1657, 0.1662, 0.5267], ["Ga", 0.3335, 0.5016, 0.5267], ["Ga", 0.4997, 0.8319, 0.5273], ["Ga", 0.501, 0.3341, 0.5273], ["Ga", 0.6657, 0.668, 0.5267], ["Ga", 0.8323, 0.0002, 0.5275], ["Ga", 0.6679, 0.1684, 0.5273], ["Ga", 0.8328, 0.4981, 0.5266], ["Ga", 0.0017, 0.8348, 0.5266], ["Ga", 0.9985, 0.3335, 0.5266], ["N", 0.0, 0.5, 0.5135], ["N", 0.1667, 0.8333, 0.5135], ["N", 0.0, 0.0, 0.5135], ["N", 0.1667, 0.3333, 0.5135], ["N", 0.3333, 0.6667, 0.5135], ["N", 0.3333, 0.1667, 0.5135], ["N", 0.5, 0.5, 0.5135], ["N", 0.6667, 0.8333, 0.5135], ["N", 0.5, 0.0, 0.5135], ["N", 0.6667, 0.3333, 0.5135], ["N", 0.8333, 0.6667, 0.5135], ["N", 0.8333, 0.1667, 0.5135], ["Ga", 0.0, 0.5, 0.473], ["Ga", 0.1667, 0.8333, 0.473], ["Ga", 0.0, 0.0, 0.473], ["Ga", 0.1667, 0.3333, 0.473], ["Ga", 0.3333, 0.6667, 0.473], ["Ga", 0.3333, 0.1667, 0.473], ["Ga", 0.5, 0.5, 0.473], ["Ga", 0.6667, 0.8333, 0.473], ["Ga", 0.5, 0.0, 0.473], ["Ga", 0.6667, 0.3333, 0.473], ["Ga", 0.8333, 0.6667, 0.473], ["Ga", 0.8333, 0.1667, 0.473], ["N", 0.1667, 0.6667, 0.4597], ["N", 0.3333, 1.0, 0.4597], ["N", 0.1667, 0.1667, 0.4597], ["N", 0.3333, 0.5, 0.4597], ["N", 0.5, 0.8333, 0.4597], ["N", 0.5, 0.3333, 0.4597], ["N", 0.6667, 0.6667, 0.4597], ["N", 0.8333, 1.0, 0.4597], ["N", 0.6667, 0.1667, 0.4597], ["N", 0.8333, 0.5, 0.4597], ["N", 0.0, 0.8333, 0.4597], ["N", 1.0, 0.3333, 0.4597], ["Ga", 0.1667, 0.6667, 0.4193], ["Ga", 0.3333, 1.0, 0.4193], ["Ga", 0.1667, 0.1667, 0.4193], ["Ga", 0.3333, 0.5, 0.4193], ["Ga", 0.5, 0.8333, 0.4193], ["Ga", 0.5, 0.3333, 0.4193], ["Ga", 0.6667, 0.6667, 0.4193], ["Ga", 0.8333, 1.0, 0.4193], ["Ga", 0.6667, 0.1667, 0.4193], ["Ga", 0.8333, 0.5, 0.4193], ["Ga", 0.0, 0.8333, 0.4193], ["Ga", 1.0, 0.3333, 0.4193], ["N", 0.0, 0.5, 0.406], ["N", 0.1667, 0.8333, 0.406], ["N", 0.0, 0.0, 0.406], ["N", 0.1667, 0.3333, 0.406], ["N", 0.3333, 0.6667, 0.406], ["N", 0.3333, 0.1667, 0.406], ["N", 0.5, 0.5, 0.406], ["N", 0.6667, 0.8333, 0.406], ["N", 0.5, 0.0, 0.406], ["N", 0.6667, 0.3333, 0.406], ["N", 0.8333, 0.6667, 0.406], ["N", 0.8333, 0.1667, 0.406], ["Ga", 0.0, 0.5, 0.3655], ["Ga", 0.1667, 0.8333, 0.3655], ["Ga", 0.0, 0.0, 0.3655], ["Ga", 0.1667, 0.3333, 0.3655], ["Ga", 0.3333, 0.6667, 0.3655], ["Ga", 0.3333, 0.1667, 0.3655], ["Ga", 0.5, 0.5, 0.3655], ["Ga", 0.6667, 0.8333, 0.3655], ["Ga", 0.5, 0.0, 0.3655], ["Ga", 0.6667, 0.3333, 0.3655], ["Ga", 0.8333, 0.6667, 0.3655], ["Ga", 0.8333, 0.1667, 0.3655], ["N", 0.1667, 0.6667, 0.3523], ["N", 0.3333, 1.0, 0.3523], ["N", 0.1667, 0.1667, 0.3523], ["N", 0.3333, 0.5, 0.3523], ["N", 0.5, 0.8333, 0.3523], ["N", 0.5, 0.3333, 0.3523], ["N", 0.6667, 0.6667, 0.3523], ["N", 0.8333, 1.0, 0.3523], ["N", 0.6667, 0.1667, 0.3523], ["N", 0.8333, 0.5, 0.3523], ["N", 0.0, 0.8333, 0.3523], ["N", 1.0, 0.3333, 0.3523], ["H", 0.3333, 1.0, 0.3312], ["H", 0.1667, 0.1667, 0.3312], ["H", 0.3333, 0.5, 0.3312], ["H", 0.5, 0.8333, 0.3312], ["H", 0.6667, 0.6667, 0.3312], ["H", 0.6667, 0.1667, 0.3312], ["H", 0.8333, 0.5, 0.3312], ["H", 0.0, 0.8333, 0.3312], ["H", 1.0, 0.3333, 0.3312], ["Ga", 0.0026, 0.4971, 1.0], ["Ga", 0.1685, 0.8309, 0.0076], ["Ga", 0.0003, 0.0008, 0.9974], ["Ga", 0.1709, 0.3316, 0.9972], ["Ga", 0.3385, 0.6671, 0.999], ["Ga", 0.3285, 0.1576, 0.9989], ["Ga", 0.4973, 0.4945, 0.0004], ["Ga", 0.666, 0.8341, 0.998], ["Ga", 0.5025, 0.9983, 0.9995], ["Ga", 0.6628, 0.3282, 0.0017], ["Ga", 0.8323, 0.6638, 0.0018], ["Ga", 0.8326, 0.164, 0.9987], ["N", 0.1693, 0.6637, 0.0135], ["N", 0.3368, 0.9968, 0.0139], ["N", 0.1658, 0.1644, 0.0127], ["N", 0.3324, 0.4991, 0.0129], ["N", 0.502, 0.8338, 0.0133], ["N", 0.4957, 0.326, 0.0136], ["N", 0.6659, 0.6665, 0.0127], ["N", 0.8327, 0.9985, 0.0126], ["N", 0.6675, 0.1638, 0.0133], ["N", 0.8335, 0.4965, 0.0139], ["N", 0.0011, 0.8329, 0.0132], ["N", 0.0019, 0.3294, 0.012], ["Ga", 0.1674, 0.6643, 0.0544], ["Ga", 0.3363, 0.0022, 0.0545], ["Ga", 0.1663, 0.1669, 0.0528], ["Ga", 0.3325, 0.4993, 0.0531], ["Ga", 0.5008, 0.8336, 0.0533], ["Ga", 0.4991, 0.3324, 0.0536], ["Ga", 0.6657, 0.6673, 0.0533], ["Ga", 0.8329, 0.9998, 0.0528], ["Ga", 0.6674, 0.1661, 0.0536], ["Ga", 0.8334, 0.4992, 0.0539], ["Ga", 0.9985, 0.8343, 0.0543], ["Ga", 0.0005, 0.3317, 0.0528], ["N", 0.0, 0.5, 0.067], ["N", 0.1667, 0.8333, 0.067], ["N", 0.0, 0.0, 0.067], ["N", 0.1667, 0.3333, 0.067], ["N", 0.3333, 0.6667, 0.067], ["N", 0.3333, 0.1667, 0.067], ["N", 0.5, 0.5, 0.067], ["N", 0.6667, 0.8333, 0.067], ["N", 0.5, 0.0, 0.067], ["N", 0.6667, 0.3333, 0.067], ["N", 0.8333, 0.6667, 0.067], ["N", 0.8333, 0.1667, 0.067], ["Ga", 0.0, 0.5, 0.1075], ["Ga", 0.1667, 0.8333, 0.1075], ["Ga", 0.0, 0.0, 0.1075], ["Ga", 0.1667, 0.3333, 0.1075], ["Ga", 0.3333, 0.6667, 0.1075], ["Ga", 0.3333, 0.1667, 0.1075], ["Ga", 0.5, 0.5, 0.1075], ["Ga", 0.6667, 0.8333, 0.1075], ["Ga", 0.5, 0.0, 0.1075], ["Ga", 0.6667, 0.3333, 0.1075], ["Ga", 0.8333, 0.6667, 0.1075], ["Ga", 0.8333, 0.1667, 0.1075], ["N", 0.1667, 0.6667, 0.1207], ["N", 0.3333, 1.0, 0.1207], ["N", 0.1667, 0.1667, 0.1207], ["N", 0.3333, 0.5, 0.1207], ["N", 0.5, 0.8333, 0.1207], ["N", 0.5, 0.3333, 0.1207], ["N", 0.6667, 0.6667, 0.1207], ["N", 0.8333, 1.0, 0.1207], ["N", 0.6667, 0.1667, 0.1207], ["N", 0.8333, 0.5, 0.1207], ["N", 0.0, 0.8333, 0.1207], ["N", 1.0, 0.3333, 0.1207], ["Ga", 0.1667, 0.6667, 0.1612], ["Ga", 0.3333, 1.0, 0.1612], ["Ga", 0.1667, 0.1667, 0.1612], ["Ga", 0.3333, 0.5, 0.1612], ["Ga", 0.5, 0.8333, 0.1612], ["Ga", 0.5, 0.3333, 0.1612], ["Ga", 0.6667, 0.6667, 0.1612], ["Ga", 0.8333, 1.0, 0.1612], ["Ga", 0.6667, 0.1667, 0.1612], ["Ga", 0.8333, 0.5, 0.1612], ["Ga", 0.0, 0.8333, 0.1612], ["Ga", 1.0, 0.3333, 0.1612], ["N", 0.0, 0.5, 0.1744], ["N", 0.1667, 0.8333, 0.1744], ["N", 0.0, 0.0, 0.1744], ["N", 0.1667, 0.3333, 0.1744], ["N", 0.3333, 0.6667, 0.1744], ["N", 0.3333, 0.1667, 0.1744], ["N", 0.5, 0.5, 0.1744], ["N", 0.6667, 0.8333, 0.1744], ["N", 0.5, 0.0, 0.1744], ["N", 0.6667, 0.3333, 0.1744], ["N", 0.8333, 0.6667, 0.1744], ["N", 0.8333, 0.1667, 0.1744], ["Ga", 0.0, 0.5, 0.2149], ["Ga", 0.1667, 0.8333, 0.2149], ["Ga", 0.0, 0.0, 0.2149], ["Ga", 0.1667, 0.3333, 0.2149], ["Ga", 0.3333, 0.6667, 0.2149], ["Ga", 0.3333, 0.1667, 0.2149], ["Ga", 0.5, 0.5, 0.2149], ["Ga", 0.6667, 0.8333, 0.2149], ["Ga", 0.5, 0.0, 0.2149], ["Ga", 0.6667, 0.3333, 0.2149], ["Ga", 0.8333, 0.6667, 0.2149], ["Ga", 0.8333, 0.1667, 0.2149], ["N", 0.1667, 0.6667, 0.2282], ["N", 0.3333, 1.0, 0.2282], ["N", 0.1667, 0.1667, 0.2282], ["N", 0.3333, 0.5, 0.2282], ["N", 0.5, 0.8333, 0.2282], ["N", 0.5, 0.3333, 0.2282], ["N", 0.6667, 0.6667, 0.2282], ["N", 0.8333, 1.0, 0.2282], ["N", 0.6667, 0.1667, 0.2282], ["N", 0.8333, 0.5, 0.2282], ["N", 0.0, 0.8333, 0.2282], ["N", 1.0, 0.3333, 0.2282], ["H", 0.3333, 1.0, 0.2493], ["H", 0.1667, 0.1667, 0.2493], ["H", 0.3333, 0.5, 0.2493], ["H", 0.5, 0.8333, 0.2493], ["H", 0.6667, 0.6667, 0.2493], ["H", 0.6667, 0.1667, 0.2493], ["H", 0.8333, 0.5, 0.2493], ["H", 0.0, 0.8333, 0.2493], ["H", 1.0, 0.3333, 0.2493], ["N", 0.2924, 0.8541, 0.6738], ["N", 0.4964, 0.6962, 0.9074], ["Nd", 0.6921, 0.8518, 0.8727], ["O", 0.0745, 0.8657, 0.8831], ["O", 0.817, 0.2329, 0.7212], ["Nd", 0.9975, 0.4382, 0.8226], ["O", 0.3092, 0.1161, 0.9624], ["Nd", 0.4177, 0.2215, 0.7668], ["O", 0.6309, 0.7378, 0.73], ["N", 0.9783, 0.1514, 0.9102], ["N", 0.2791, 0.7297, 0.827], ["O", 0.6423, 0.2772, 0.7531], ["O", 0.3659, 0.0779, 0.7293], ["O", 0.7692, 0.9677, 0.672], ["Nd", 0.8606, 0.3798, 0.6496], ["O", 0.4967, 0.4772, 0.9633], ["O", 0.4698, 0.5849, 0.6743], ["O", 0.3113, 0.1766, 0.6186], ["N", 0.6618, 0.8405, 0.6237], ["O", 0.8329, 0.2962, 0.8538], ["Nd", 0.6402, 0.16, 0.8249], ["O", 0.6755, 0.3254, 0.9632], ["Ta", 0.8419, 0.4851, 0.9464], ["N", 0.0221, 0.4422, 0.7655], ["N", 0.0057, 0.5102, 0.9611], ["O", 0.049, 0.5883, 0.6711], ["Nd", 0.6495, 0.6429, 0.9342], ["N", 0.6574, 0.9987, 0.9148], ["Nd", 0.4883, 0.7382, 0.8065], ["Nd", 0.5954, 0.2063, 0.7072], ["N", 0.9776, 0.9855, 0.9594], ["Ta", 0.4164, 0.1491, 0.8759], ["O", 0.1714, 0.4422, 0.8829], ["O", 0.52, 0.0105, 0.9609], ["N", 0.3273, 0.6699, 0.6237], ["Nd", 0.7648, 0.0008, 0.725], ["O", 0.5379, 0.4806, 0.7605], ["Ta", 0.1684, 0.6849, 0.6401], ["O", 0.892, 0.6056, 0.9149], ["O", 0.9153, 0.9504, 0.8526], ["O", 0.8289, 0.8524, 0.9134], ["Nd", 0.0816, 0.1958, 0.8664], ["Nd", 0.4871, 0.4711, 0.8679], ["O", 0.7448, 0.4331, 0.6843], ["O", 0.8105, 0.331, 0.9192], ["Ta", 0.472, 0.815, 0.9328], ["Ta", 0.1472, 0.179, 0.632], ["N", 0.7801, 0.6838, 0.6551], ["Nd", 0.3012, 0.6782, 0.8742], ["Nd", 0.9274, 0.678, 0.6947], ["O", 0.1472, 0.2101, 0.6685], ["N", 0.327, 0.5775, 0.7726], ["Nd", 0.5762, 0.4379, 0.656], ["Ta", 0.8597, 0.8748, 0.6524], ["Nd", 0.3955, 0.0493, 0.6453], ["Ta", 0.3183, 0.8675, 0.7125], ["O", 0.8349, 0.6484, 0.9636], ["Ta", 0.8569, 0.0153, 0.9357], ["Ta", 0.1941, 0.6244, 0.7613], ["Nd", 0.1076, 0.2568, 0.7661], ["Nd", 0.3966, 0.5512, 0.7236], ["Nd", 0.062, 0.3744, 0.927], ["O", 0.663, 0.9567, 0.8307], ["Ta", 0.6899, 0.0291, 0.6397], ["N", 0.0212, 0.5482, 0.618], ["O", 0.9946, 0.9123, 0.6799], ["O", 0.5303, 0.0007, 0.6165], ["O", 0.5754, 0.4503, 0.9074], ["O", 0.208, 0.7968, 0.7765], ["O", 0.6702, 0.3552, 0.6214], ["N", 0.8183, 0.1242, 0.7718], ["O", 0.994, 0.0412, 0.7377], ["O", 0.8192, 0.1548, 0.9594], ["Nd", 0.029, 0.8427, 0.9286], ["N", 0.0703, 0.853, 0.8195], ["O", 0.4835, 0.6632, 0.8494], ["O", 0.3514, 0.9895, 0.8527], ["O", 0.3572, 0.6963, 0.962], ["O", 0.5207, 0.9601, 0.717], ["O", 0.3293, 0.8188, 0.9127], ["O", 0.7525, 0.6638, 0.8622], ["O", 0.0475, 0.2526, 0.8201], ["O", 0.4252, 0.2174, 0.6769], ["O", 0.1498, 0.3294, 0.6154], ["O", 0.1888, 0.3369, 0.9591], ["Ta", 0.9589, 0.7813, 0.853], ["O", 0.194, 0.8485, 0.6196], ["Nd", 0.7763, 0.44, 0.8777], ["Ta", 0.2623, 0.8848, 0.8164], ["N", 0.8356, 0.1748, 0.6213], ["O", 0.86, 0.6769, 0.7429], ["O", 0.1331, 0.8546, 0.7217], ["O", 0.2768, 0.3102, 0.7328], ["N", 0.5522, 0.2923, 0.8539], ["Nd", 0.0518, 0.8827, 0.7645], ["Nd", 0.355, 0.2909, 0.9355], ["Nd", 0.8649, 0.0038, 0.8079], ["O", 0.6375, 0.1306, 0.6641], ["O", 0.9644, 0.606, 0.853], ["O", 0.1851, 0.1113, 0.7814], ["N", 0.4953, 0.5271, 0.6185], ["N", 0.3022, 0.2295, 0.883], ["N", 0.7329, 0.7774, 0.7881], ["Nd", 0.1884, 0.1018, 0.7059], ["O", 0.6552, 0.8384, 0.9596], ["Ta", 0.6487, 0.1417, 0.934], ["O", 0.4221, 0.0459, 0.7988], ["Ta", 0.8223, 0.2905, 0.7605], ["Ta", 0.4896, 0.6641, 0.6387], ["Ta", 0.693, 0.6595, 0.7572], ["N", 0.2597, 0.673, 0.724], ["N", 0.9938, 0.9959, 0.6212], ["O", 0.5131, 0.1598, 0.9107], ["O", 0.7908, 0.3426, 0.7993]]}, "definitions": "The barrier for holes is the channel's valence edge less the insulator's, and that for electrons is the insulator's conduction edge less the channel's. By our own rule, the glass's valence edge passes over one filled level for every 20 anions, which in oxides usually puts it 0.2 to 0.7 eV under the highest, and with nitrogen can put it further. Its conduction edge passes over up to as many empty levels that are spread over fewer than ten atoms.", "run_times": ["r²SCAN and HSE06 on the channel's crystal in our DFT code (4 atoms): 11 s on 16 vCPUs (Intel Xeon).", "melt, quench and vibrations of the glass with PET-MAD, 6 runs (93 atoms): 1,713 to 1,900 s each on 4 vCPUs (AMD EPYC).", "r²SCAN relaxation of the glass in our DFT code, 6 runs (93 atoms): 199 to 787 s each on 16 vCPUs (AMD EPYC, Intel Xeon).", "levels of the glass in our DFT code, once with HSE06 and twice with dielectric-dependent PBE0, 6 runs (93 atoms): 204 to 430 s each on 16 vCPUs (AMD EPYC, Intel Xeon).", "melt and quench of the insulator on the channel with PET-MAD, 10 runs (282 atoms): 1,299 to 1,952 s each on 16 vCPUs (AMD EPYC).", "r²SCAN relaxation of the stack in our DFT code, 10 runs (372 atoms): 650 to 1,608 s each on 16 vCPUs (AMD EPYC, Intel Xeon)."]}